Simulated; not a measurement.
{"formula": "CaSn4Se6", "space_group": "P1", "property": "Bader charges", "method": {"name": "r²SCAN+rVV10, with Bader's analysis of the density", "program": "our DFT code", "known_error": "In our tests on over 100 crystals, our DFT code's and VASP's mean charges of an element differed by 0.01 e in the median, and by about 0.3 e at most, in perchlorates, where our DFT code's match a calculation with all the electrons."}, "notes": ["Sites are numbered by element in the order of the structure's list, and are given only where an element's atoms differ by 0.05 e or more.", "A Bader charge is not an oxidation state: in a salt it's usually smaller, and in an alloy it also counts how the atoms share the space.", "Our own script averages the atoms' charges, and gives any maximum of the density on a bond between two like atoms of a non-metal or metalloid to those atoms.", "The values leave out spin–orbit coupling."], "caution": "The crystal's structure or ground state is in some doubt; see the notes after the results.", "values": {"mean_charges_e": {"Ca": 1.51, "Sn": 0.98, "Se": -0.91}, "charges_of_unlike_sites_e": {"Sn1": 0.85, "Sn2": 0.95, "Sn3": 0.91, "Sn4": 1.22, "Se1": -0.98, "Se2": -0.79, "Se3": -1.06, "Se4": -0.75, "Se5": -0.95, "Se6": -0.9}, "mean_basin_volumes_Å3": {"Ca": 14.5, "Sn": 24.0, "Se": 33.7}}, "structure": {"cell": {"a": 6.044, "b": 6.057, "c": 9.244, "alpha": 96.78, "beta": 110.47, "gamma": 92.47}, "sites": [["Ca", "1a", 0, 0, 0], ["Sn", "1a", 0.1033, 0.4103, 0.3163], ["Sn", "1a", 0.3164, 0.9596, 0.6809], ["Sn", "1a", 0.628, 0.8742, 0.2767], ["Sn", "1a", 0.7491, 0.5064, 0.6634], ["Se", "1a", 0.1097, 0.86, 0.3183], ["Se", "1a", 0.3076, 0.4304, 0.6344], ["Se", "1a", 0.5123, 0.0614, 0.0078], ["Se", "1a", 0.6843, 0.3467, 0.3747], ["Se", "1a", 0.7865, 0.932, 0.6579], ["Se", "1a", 1.0043, 0.488, 0.9379]], "relaxed_in": "r²SCAN+rVV10", "starting_structure": "a calculated one from the Alexandria database"}, "ground_state": {"method": "r²SCAN+rVV10", "program": "our DFT code", "energy_above_hull_meV_per_atom": 118, "magnetic_order": "none"}, "notes_on_the_results": {"notes": ["The remaining notes are on the crystal's structure and ground state.", "At its size, the gap in r²SCAN+rVV10 is typically 20 to 40% too narrow, by our tests, and can be under half the real one."]}, "run_times": {"this_property": ["Our DFT code, r²SCAN+rVV10 single point with Bader charges (11 atoms, 144 k-points): 31 s on 16 vCPUs (AMD EPYC)."]}}